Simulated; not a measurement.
{"material": "amorphous SiO₂/largely crystalline HfO₂ with an oxide layer of 50% B and 50% Sr", "family": "dipole layers between amorphous silica and largely crystalline hafnia", "design": {"dopant": "B", "codopant": "Sr", "share": 50}, "added_cations_1e14_per_cm2": {"B": 3.63, "Sr": 3.63}, "method": "Learned potentials made this structure. NEP89 quenched the two films, and PET-MAD relaxed them, and then, with every mass set to 25 u, melted the middle of the stack at 5000 K, held it at 3200 K for 4.5 ps, cooled it to 1400 K in 9 ps and then to 100 K, and relaxed it. r²SCAN at 500 eV (PAW, Γ point, dipole correction) then relaxed it for up to 12 steps, towards 0.12 eV/Å. Atoms tagged 0 stayed where the potentials put them, and those tagged 2 moved as one body. The undoped stacks' and crystalline oxides' values were calculated beforehand in the DFT code, with the same PAW files. A threshold shift is the vacuum step of a blank, which is the same stack with a layer of HfO₂, less this stack's.", "check_against_measurements": "This method missed its check: for six elements, differences between mean shifts were 0.32 V off, where 0.25 was allowed and predicting no change gives 0.44. That supports a large change's direction, and not its size. The other quantities are unchecked. No measured shift was compared for B. Measured with Sr alone, in other stacks: the most negative of five caps of unknown dose (Kirsch et al., Applied Physics Letters, 2008), whose shifts were 0.25 to 0.6 V in size (Sivasubramani et al., VLSI Symposium 2007).", "limits": "There is no silicon channel, gate metal or fixed charge, and the layer was put at the interface by hand. The potentials have no explicit long-range electrostatics. PET-MAD's energies favour large dipoles more than r²SCAN's do, so it probably exaggerates differences between layers. The slab's free faces can set its gap. The melt's height is fixed by an assumed volume for each oxide, which the added thickness mostly repeats.", "note": "This is one small glass. Its step scatters from glass to glass by 0.6 to 1.2 V, depending on the layer, so only the mean of many is a prediction. A state's shares are as the DFT code divides it among the atoms, and another division would give other shares.", "zero_of_the_shifts": "The blank only adds HfO₂ to HfO₂, which should shift nothing, yet its vacuum step lies 0.26 ± 0.05 V from that of the stack with no layer, for an unknown cause. So the zero of these shifts is unsure by about that much, and those from the blank were mostly more negative than the measured ones.", "threshold_shift_of_all_cells_V": {"mean": -0.779, "standard_error": 0.09, "cells": 127, "mean_from_the_stack_with_no_layer": -0.516}, "r2SCAN": {"vacuum_step_hafnia_less_silica_eV": -1.163, "slab_gap_eV": 3.735, "highest_filled_state_shares": {"O": 0.94, "Si": 0.01, "Hf": 0.01, "B": 0.03, "Sr": 0.02}, "lowest_empty_state_shares": {"O": 0.4, "Si": 0.0, "Hf": 0.6, "B": 0.0, "Sr": 0.0}, "threshold_shift_V": 0.156, "largest_force_left_eV_per_angstrom": 1.12, "dopants": {"B": {"effective_coordination_number": 2.94, "oxygen_bond_angstrom": 1.372, "share_of_its_oxygens_on_Si": 0.1, "share_of_its_oxygens_on_Hf": 0.6}, "Sr": {"effective_coordination_number": 4.68, "oxygen_bond_angstrom": 2.491, "share_of_its_oxygens_on_Si": 0.35, "share_of_its_oxygens_on_Hf": 0.53}}, "Si_O_Si_bridges": 47, "oxygens_on_one_Si": 3, "O_O_bonds": 0}, "structure_from_the_learned_potentials": {"cell_angstrom": [10.5, 10.5, 29.0], "elements": "O Si O Si O O O O O O Si O Si O O O O Si O Si O O O Si O O Si O O O O Si Si Si O O Si O Si O O O O O O O Si Si Si O Si O Si Si O Si O O O O Si O Si Si O O O O O O Si O O Hf O O Hf Hf Hf Hf O Hf O O Hf O Hf Hf Hf Hf O Hf O O O Hf O O Hf Hf O O O O O O O O O O O Hf Hf O O O O O Hf O Hf Hf O Hf Hf O O O Hf O O O O O O O Hf O O O O O O O O B Sr B O O O B O O Sr O Sr O O B Sr O", "tags": "011100111010010010100100011001100000111000110001110100000111101111111011211212222112122221111221122112222122121211212221211211122221121111121211111111111111111111", "positions_angstrom": [[3.092, 1.121, 7.658], [0.672, 9.352, 10.43], [5.384, 5.823, 9.825], [6.1, 9.192, 10.891], [2.183, 6.984, 5.866], [3.866, 6.94, 7.907], [1.798, 2.191, 9.728], [10.078, 8.514, 9.555], [2.967, 1.195, 11.853], [9.058, 6.115, 8.575], [4.282, 0.304, 12.068], [5.565, 9.463, 7.499], [1.804, 0.98, 8.623], [0.006, 6.252, 10.744], [3.583, 2.873, 5.843], [0.832, 9.074, 6.505], [9.54, 1.906, 10.09], [8.568, 6.41, 7.065], [1.762, 10.112, 9.514], [7.041, 9.083, 8.061], [3.903, 4.361, 8.14], [1.431, 8.315, 11.418], [1.005, 6.893, 8.178], [4.42, 4.039, 6.626], [9.868, 6.897, 6.176], [5.515, 7.853, 11.523], [7.015, 1.111, 11.88], [9.535, 0.22, 5.497], [8.294, 2.97, 8.126], [0.592, 2.234, 12.181], [3.983, 9.62, 13.062], [8.001, 0.454, 6.029], [0.483, 0.132, 6.231], [3.167, 1.306, 6.052], [6.786, 10.088, 5.292], [8.024, 4.979, 6.442], [2.93, 5.325, 11.727], [7.097, 5.959, 12.016], [8.002, 4.578, 12.2], [7.524, 7.674, 7.307], [7.779, 2.079, 5.851], [0.487, 0.898, 7.678], [7.005, 8.845, 9.62], [6.991, 3.632, 13.102], [7.997, 10.326, 7.559], [5.934, 3.531, 6.833], [3.774, 6.914, 6.262], [8.183, 2.718, 9.733], [2.01, 2.366, 11.331], [4.874, 10.231, 10.637], [7.532, 3.424, 6.775], [4.435, 5.606, 12.252], [3.947, 5.738, 9.013], [5.308, 9.598, 5.902], [4.627, 8.132, 5.551], [0.841, 7.464, 6.654], [4.285, 0.281, 5.485], [6.99, 1.753, 10.369], [7.124, 9.959, 11.909], [5.563, 1.271, 12.637], [9.86, 1.366, 11.569], [4.343, 5.45, 5.798], [10.289, 6.902, 9.283], [5.641, 6.259, 11.38], [9.329, 4.865, 13.003], [1.852, 6.103, 12.642], [2.641, 3.754, 11.771], [2.82, 5.798, 10.164], [8.517, 1.487, 12.511], [1.712, 0.873, 5.42], [0.596, 7.006, 12.083], [8.115, 4.039, 10.657], [3.746, 3.148, 21.702], [6.754, 8.159, 17.966], [3.696, 2.26, 15.72], [8.947, 8.394, 23.656], [1.299, 8.527, 18.3], [10.244, 3.143, 23.285], [2.332, 8.395, 22.184], [4.996, 3.143, 23.286], [6.467, 10.143, 21.894], [6.652, 1.578, 18.179], [7.557, 10.188, 18.102], [8.996, 6.642, 21.699], [9.116, 10.162, 19.512], [8.947, 1.396, 23.656], [10.244, 6.642, 23.284], [10.245, 10.142, 23.285], [7.581, 1.393, 22.181], [1.394, 4.856, 18.504], [2.621, 8.389, 20.045], [4.0, 3.149, 19.565], [5.902, 1.388, 16.248], [8.996, 10.142, 21.699], [3.698, 8.396, 23.66], [6.575, 4.887, 18.44], [5.393, 3.287, 18.047], [3.697, 4.9, 23.66], [2.331, 4.896, 22.185], [4.037, 6.708, 19.492], [0.965, 7.983, 16.27], [0.888, 4.894, 23.707], [3.697, 1.396, 23.659], [8.947, 4.895, 23.657], [1.219, 6.645, 21.896], [2.592, 3.207, 18.161], [8.998, 3.144, 21.698], [6.14, 8.392, 23.704], [10.322, 1.419, 19.725], [6.469, 3.143, 21.896], [0.109, 3.254, 17.931], [4.995, 10.142, 23.286], [1.267, 1.447, 18.218], [7.852, 8.324, 19.96], [6.14, 1.393, 23.707], [6.827, 8.296, 16.034], [1.218, 3.144, 21.897], [1.218, 10.145, 21.896], [7.582, 4.893, 22.181], [0.028, 10.167, 17.992], [2.331, 1.395, 22.185], [9.236, 6.658, 19.603], [10.364, 8.384, 19.736], [7.581, 8.394, 22.181], [3.829, 10.157, 19.643], [2.625, 4.877, 20.088], [5.07, 8.641, 19.157], [3.746, 10.145, 21.701], [4.995, 6.643, 23.285], [6.468, 6.643, 21.894], [3.747, 6.646, 21.7], [7.845, 4.903, 20.051], [7.992, 6.512, 18.004], [0.889, 8.394, 23.708], [7.908, 3.183, 18.049], [2.58, 1.43, 20.033], [9.262, 3.152, 19.564], [5.089, 1.231, 19.418], [10.4, 4.925, 19.871], [0.889, 1.393, 23.709], [1.482, 1.527, 16.147], [6.14, 4.892, 23.707], [2.593, 6.59, 18.143], [2.56, 10.17, 18.118], [7.676, 4.441, 15.275], [2.79, 1.198, 15.778], [10.075, 3.587, 15.009], [5.057, 2.358, 15.679], [5.56, 3.374, 14.939], [10.247, 7.643, 13.248], [5.444, 6.51, 17.956], [6.781, 3.823, 14.488], [10.388, 10.353, 11.445], [0.141, 6.575, 17.926], [1.775, 9.072, 14.117], [0.076, 5.772, 15.701], [8.451, 6.736, 14.644], [7.828, 1.442, 20.012], [3.165, 10.454, 15.459], [0.391, 6.762, 16.519], [5.479, 9.89, 14.907], [5.121, 4.939, 19.888]]}, "structure_after_r2SCAN": {"cell_angstrom": [10.5, 10.5, 29.0], "elements": "O Si O Si O O O O O O Si O Si O O O O Si O Si O O O Si O O Si O O O O Si Si Si O O Si O Si O O O O O O O Si Si Si O Si O Si Si O Si O O O O Si O Si Si O O O O O O Si O O Hf O O Hf Hf Hf Hf O Hf O O Hf O Hf Hf Hf Hf O Hf O O O Hf O O Hf Hf O O O O O O O O O O O Hf Hf O O O O O Hf O Hf Hf O Hf Hf O O O Hf O O O O O O O Hf O O O O O O O O B Sr B O O O B O O Sr O Sr O O B Sr O", "tags": "011100111010010010100100011001100000111000110001110100000111101111111011211212222112122221111221122112222122121211212221211211122221121111121211111111111111111111", "positions_angstrom": [[3.092, 1.121, 7.658], [0.696, 9.243, 10.378], [5.398, 5.827, 9.803], [6.213, 9.148, 10.901], [2.183, 6.984, 5.866], [3.866, 6.94, 7.907], [1.863, 2.202, 9.695], [10.029, 8.52, 9.495], [3.146, 1.165, 11.706], [9.058, 6.115, 8.575], [4.493, 0.36, 12.049], [5.565, 9.463, 7.499], [1.804, 0.98, 8.623], [-0.007, 6.191, 10.646], [3.583, 2.873, 5.843], [0.832, 9.074, 6.505], [9.677, 1.805, 10.016], [8.568, 6.41, 7.065], [1.761, 10.084, 9.486], [7.041, 9.083, 8.061], [3.903, 4.361, 8.14], [1.377, 8.108, 11.297], [1.005, 6.893, 8.178], [4.42, 4.039, 6.626], [9.868, 6.897, 6.176], [5.638, 7.828, 11.573], [7.191, 1.065, 11.819], [9.535, 0.22, 5.497], [8.294, 2.97, 8.126], [0.735, 2.197, 12.12], [4.26, 9.698, 13.086], [8.001, 0.454, 6.029], [0.483, 0.132, 6.231], [3.167, 1.306, 6.052], [6.786, 10.088, 5.292], [8.024, 4.979, 6.442], [2.955, 5.322, 11.724], [7.158, 5.87, 11.904], [8.386, 4.818, 12.169], [7.524, 7.674, 7.307], [7.779, 2.079, 5.851], [0.487, 0.898, 7.678], [7.042, 8.746, 9.596], [7.854, 3.995, 13.507], [7.997, 10.326, 7.559], [5.934, 3.531, 6.833], [3.774, 6.914, 6.262], [8.351, 2.706, 9.734], [2.151, 2.34, 11.285], [5.039, 10.225, 10.629], [7.532, 3.424, 6.775], [4.465, 5.63, 12.244], [3.947, 5.738, 9.013], [5.308, 9.598, 5.902], [4.627, 8.132, 5.551], [0.841, 7.464, 6.654], [4.285, 0.281, 5.485], [7.13, 1.777, 10.335], [7.308, 9.928, 11.826], [5.76, 1.362, 12.549], [10.004, 1.321, 11.527], [4.343, 5.45, 5.798], [10.282, 6.91, 9.252], [5.682, 6.238, 11.357], [9.747, 5.462, 12.748], [1.805, 5.987, 12.625], [2.791, 3.722, 11.727], [2.833, 5.796, 10.164], [8.662, 1.473, 12.448], [1.712, 0.873, 5.42], [0.424, 6.783, 12.139], [8.464, 3.974, 10.768], [4.143, 4.113, 21.11], [7.161, 9.167, 17.501], [3.904, 2.788, 15.106], [9.343, 9.359, 23.065], [1.71, 9.482, 17.76], [10.64, 4.108, 22.693], [2.729, 9.36, 21.592], [5.392, 4.108, 22.694], [6.864, 11.108, 21.303], [7.067, 2.479, 17.666], [8.06, 11.141, 17.571], [9.392, 7.608, 21.107], [9.577, 11.124, 18.968], [9.343, 2.361, 23.065], [10.64, 7.608, 22.693], [10.641, 11.107, 22.694], [7.977, 2.358, 21.589], [1.78, 5.792, 17.815], [2.996, 9.396, 19.445], [4.429, 4.144, 18.979], [6.039, 2.044, 15.904], [9.392, 11.107, 21.108], [4.094, 9.361, 23.068], [7.003, 5.842, 17.692], [5.852, 4.186, 17.5], [4.094, 5.865, 23.069], [2.728, 5.862, 21.593], [4.425, 7.618, 18.908], [1.446, 8.771, 15.69], [1.284, 5.859, 23.115], [4.094, 2.362, 23.067], [9.344, 5.86, 23.066], [1.615, 7.61, 21.304], [3.029, 4.156, 17.563], [9.394, 4.109, 21.106], [6.537, 9.358, 23.113], [10.733, 2.369, 19.19], [6.865, 4.108, 21.304], [0.518, 4.151, 17.44], [5.391, 11.108, 22.694], [1.674, 2.41, 17.695], [8.247, 9.266, 19.414], [6.536, 2.358, 23.116], [6.969, 9.4, 15.602], [1.614, 4.109, 21.306], [1.615, 11.11, 21.305], [7.978, 5.858, 21.589], [0.509, 11.125, 17.448], [2.727, 2.36, 21.593], [9.636, 7.614, 19.014], [10.766, 9.376, 19.22], [7.977, 9.359, 21.59], [4.221, 11.149, 19.057], [3.038, 5.872, 19.465], [5.438, 9.659, 18.518], [4.143, 11.11, 21.109], [5.391, 7.608, 22.693], [6.864, 7.608, 21.302], [4.143, 7.611, 21.109], [8.254, 5.856, 19.362], [8.45, 7.549, 17.328], [1.286, 9.359, 23.117], [8.389, 4.006, 17.383], [2.954, 2.348, 19.43], [9.643, 4.113, 18.992], [5.506, 2.196, 18.937], [10.804, 5.884, 19.237], [1.286, 2.358, 23.117], [1.595, 2.652, 15.632], [6.536, 5.857, 23.115], [3.035, 7.575, 17.53], [3.092, 11.104, 17.38], [7.486, 5.599, 15.32], [2.696, 2.073, 15.037], [10.421, 4.289, 14.937], [5.237, 2.96, 15.235], [5.768, 4.043, 14.64], [10.32, 7.832, 13.221], [5.875, 7.488, 17.426], [7.017, 4.577, 14.522], [10.526, 10.293, 11.459], [0.544, 7.662, 17.462], [1.787, 9.438, 13.415], [1.183, 6.259, 15.712], [8.298, 7.766, 14.481], [8.228, 2.421, 19.456], [2.655, 11.38, 14.48], [1.056, 7.55, 16.112], [4.81, 10.453, 15.295], [5.524, 5.88, 19.242]]}, "run_times": ["melt and quench of 2 cells with the learned potential PET-MAD, 64 runs (162 atoms): 2,868 to 6,389 s each on 4 vCPUs (AMD EPYC).", "r²SCAN relaxation, 128 runs (162 atoms): 114 to 1,656 s each on 16 vCPUs (AMD EPYC, Intel Xeon).", "HSE06 single point, 4 runs (162 atoms): 556 to 766 s each on 16 vCPUs (AMD EPYC, Intel Xeon)."]}